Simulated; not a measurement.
{"formula": "InAl7N8", "space_group": "Cm", "property": "a dopant's or impurity's charge states, levels and formation energy", "of": {"defect": "Sn on Al's site", "site": ["Al", "2a", 0.0872, 0, 0.6678]}, "series": ["Guests on Al's site in InAl7N8 (Cm)", "Sn on Al's site in different crystals"], "results": {"r²SCAN": {"method": {"name": "r²SCAN supercell at one k-point, searched from several starting structures in PBEsol, corrected for its size, and set against HSE06's band edges, with the energies of the states that are stable or nearly so from a larger supercell of 128 atoms", "program": "VASP 6.6.1 for the supercells and the alignment of the band edges, and our DFT code for the host's permittivities, gap in HSE06 and competing phases, with our own scripts for the search, the relaxations and the size correction", "known_error": "As it's run here, 16 levels of single donors were 0.12 eV from measured ones on average, or 39% of their mean depth. It gave no value for 4 more, which may be the harder ones. The tests of the method as it's run here weren't blind: the calculation, and our rules for which values count, were refined after results on those cases had been seen, though nothing was fitted to them. With earlier builds and no larger supercell, a blind test missed our pass mark on 20 donors, whose depths were 0.15 eV from measured ones on average (75% of the mean depth). Formation energies were checked only for 8 interstitial 3d metals in Si, and were 0.43 eV (16%) from measured ones on average, and mostly too low.", "formation_energies": "They are VASP's, all lowered by 0.08 eV, which is our DFT code's difference from it on single points at a charge of +1, each with its own elements. That is because VASP's PAW files here are lighter."}, "values": {"host_band_gap_in_HSE06_eV": 4.53, "stable_charges": [1, 0], "further_charges_may_be_stable": true, "transition_levels": [{"charges": "+1/0", "above_valence_band_eV": null, "below_conduction_band_eV": null}], "formation_energy_with_fermi_level_at_valence_band_top_eV": {"+1": -1.71, "0": null, "-1": 6.44}, "formation_energy_with_fermi_level_in_mid_gap_eV": 0.55, "growth_for_these_energies": {"chemical_potentials_from_elements_at_0_K_eV": {"Sn": 0.0, "Al": -3.06}, "in_equilibrium_with": ["the phases into which the crystal would decompose, in its place", "elemental In", "elemental Sn", "solid InN from the Materials Project", "solid AlN from the Materials Project"]}, "unpaired_electrons": {"+1": 0, "0": 1}}, "bader_charges": {"method": "Bader's partition of r²SCAN's density in our DFT code, on VASP's structures and spins, in units of e. They are usually much smaller than formal charges.", "by_the_cell's_charge": {"+1": {"guest": 2.03, "atom_that_it_replaces": 2.49, "nearest_neighbours": [{"element": "N", "count": 4, "mean_charge": -2.15, "in_the_perfect_crystal": -2.44}]}}}, "second_code": {"method": "Our DFT code repeated the stable states in r²SCAN as single points on VASP's structures and spins, with its own PAW files and its own energies of the elements. It then searched each for a lower electronic state, with the spin free and the atoms held. The structures, the band edges, any change in a larger supercell and any hydrogen-like estimate are taken from the first calculation, so those aren't checked. For a localised carrier only the closed shell at its structure was repeated, since its energy is taken from that.", "formation_energy_from_the_elements_in_mid_gap": {"VASP_eV": 3.69, "dft_eV": 3.61, "difference_as_percent": -2.2}, "search_by_charge": {"+1": "It found no state more than 0.05 eV lower."}}}, "HSE06": {"method": {"name": "HSE06 supercell at one k-point, with the atoms relaxed from where r²SCAN left them after a search in PBEsol, and corrected for its size, with r²SCAN's changes of energy in a larger supercell of 128 atoms", "program": "Our DFT code, after the semilocal runs in VASP 6.6.1, with our own scripts for the search, the relaxations and the size correction", "known_error": "As it's run here, 19 levels of single donors were 0.10 eV from measured ones on average, or 32% of their mean depth. It gave no value for 1 more, which may be the harder ones. The tests of the method as it's run here weren't blind: the calculation, and our rules for which values count, were refined after results on those cases had been seen, though nothing was fitted to them. With an earlier build of VASP, no larger supercell and the atoms held, a blind test missed our pass mark on 20 donors, whose depths were 0.13 eV from measured ones on average (59% of the mean depth)."}, "values": {"host_band_gap_eV": 4.54, "stable_charges": [1, -1], "further_charges_may_be_stable": true, "transition_levels": [{"charges": "+1/-1", "above_valence_band_eV": 4.03, "below_conduction_band_eV": 0.51}]}}, "DD-RSH-CAM": {"method": {"name": "DD-RSH-CAM supercell at one k-point, with the atoms relaxed from where r²SCAN left them after a search in PBEsol, and corrected for its size, with r²SCAN's changes of energy in a larger supercell of 128 atoms", "program": "Our DFT code, after the semilocal runs in VASP 6.6.1, with our own scripts for the search, the relaxations and the size correction", "known_error": "As it's run here, 20 levels of single donors were 0.15 eV from measured ones on average, or 50% of their mean depth, and mostly too deep. The tests of the method as it's run here weren't blind: the calculation, and our rules for which values count, were refined after results on those cases had been seen, though nothing was fitted to them. With an earlier build of VASP, no larger supercell and the atoms held, a blind test missed our pass mark on 17 donors, whose depths were 0.19 eV from measured ones on average (79% of the mean depth)."}, "values": {"host_band_gap_eV": 5.22, "stable_charges": [1, -1], "further_charges_may_be_stable": true, "transition_levels": [{"charges": "+1/-1", "above_valence_band_eV": 4.6, "below_conduction_band_eV": 0.61}]}}}, "agreement": "The functionals r²SCAN, HSE06 and DD-RSH-CAM agree that this defect can turn positive (a donor level), but not on whether it can also turn negative (an acceptor level): in r²SCAN it is stable at a charge of +1 and 0; in HSE06 and DD-RSH-CAM at +1 and −1. A level counts here however deep it is, and needn't dope the crystal. Further charges may be stable in each. The one level that can be compared is (+1/−1): HSE06 and DD-RSH-CAM put it 89% and 88% of the way up their gaps, and differ by 1% of the gap. Levels that aren't settled in r²SCAN are left out of this comparison, and may differ more. These results aren't independent: the hybrids start from r²SCAN's structures and spins, or from each other's, and try no other charge, and r²SCAN takes HSE06's band edges.", "formation_energy_from_the_elements_in_mid_gap": {"about": "The guest comes from its element at 0 K, and any atom that it replaces returns to its own, so no compound limits their chemical potentials. The Fermi level is in the middle of HSE06's gap, and each method has its own lowest charge there. The elements have r²SCAN's structures and magnetic orders in each method, but for weak moments and moves worth under 0.05 eV, and any change that r²SCAN found in a larger supercell is added in each. Unless it's noted otherwise, the r²SCAN and rev-vdW-DF2 values are VASP's, shifted by our DFT code's difference from it on single points in r²SCAN. The HSE06 value comes from the same code and supercells as its levels, with no dispersion forces. The rev-vdW-DF2 value comes from single points in VASP on r²SCAN's structures and spins, at each charge within 0.5 eV of the lowest in r²SCAN. HSE06's and rev-vdW-DF2's formation energies haven't been checked against measurements.", "r²SCAN": {"program": "VASP, shifted towards our DFT code", "charge": 1, "energy_eV": 3.61}, "HSE06": {"program": "our DFT code", "charge": 1, "energy_eV": 3.62, "by_charge_with_fermi_level_at_valence_band_top_eV": {"+1": 1.35, "−1": 9.41}}, "rev-vdW-DF2": {"program": "VASP, shifted towards our DFT code", "charge": 1, "energy_eV": 3.63}, "agreement": {"on_the_sign": "they agree", "spread_eV": 0.02, "spread_as_percent_of_the_mean_size": 1}}, "explaining_quantities": {"about": "These are for the first supercell, and the charges that came out stable, except those whose energy is only an estimate. Each functional relaxes from the last one's structure, and stops once it's predicted to gain under 8 meV more (16 in r²SCAN, after its first step), so distances may be a few hundredths of an Å off its own minimum, or still the last one's. One k-point can split bonds that should be equal, by as much as 6% for a soft centre in a narrow gap, and so a splitting of that size doesn't show a real distortion. A guest's move off its site may be false too. Orbitals are Kohn–Sham ones at the supercell's one k-point, which misses the band edges, and count from that functional's own valence-band top with no correction for the cell's charge, so they aren't transition levels. The nearest atoms needn't all be bonded.", "host_band_edges_on_r²SCAN's_structure_with_the_mean_potentials_aligned": {"r²SCAN": {"valence_band_top_eV": 0.0, "conduction_band_bottom_eV": 3.81}, "HSE06": {"valence_band_top_eV": -0.63, "conduction_band_bottom_eV": 3.9}}, "host_static_permittivity_in_r²SCAN_principal_values": [8.3, 8.3, 9.5], "r²SCAN": {"moments_and_shares": "within VASP's atomic spheres", "nearest_atoms_of_the_replaced_atom_Å": {"N": [1.89, 1.92, 1.92, 1.92]}, "by_charge": {"+1": {"no_atom_moved_in_this_functional": true, "nearest_atoms_Å": {"N": [2.04, 2.06, 2.06, 2.07]}, "guest_off_its_site_Å": 0.0, "largest_move_of_a_host_atom_Å": 0.15, "the_cell's_moment_μB": 0, "highest_filled_orbital": {"eV": -0.17, "percent_on_the_guest": 0}, "lowest_empty_orbital": {"eV": 4.04, "percent_on_the_guest": 22}}, "0": {"is_settled": false, "nearest_atoms_Å": {"N": [2.11, 2.16, 2.16, 2.21]}, "guest_off_its_site_Å": 0.14, "largest_move_of_a_host_atom_Å": 0.34, "percent_of_the_trapped_carrier_on_the_guest": 33}}}, "HSE06": {"moments_and_shares": "Hirshfeld's and Voronoi's, in our DFT code", "nearest_atoms_of_the_replaced_atom_Å": {"N": [1.89, 1.92, 1.92, 1.92]}, "by_charge": {"+1": {"nearest_atoms_Å": {"N": [2.02, 2.04, 2.04, 2.05]}, "guest_off_its_site_Å": 0.0, "largest_move_of_a_host_atom_Å": 0.13, "the_cell's_moment_μB": 0, "highest_filled_orbital": {"eV": -0.19, "percent_on_the_guest": 0}, "lowest_empty_orbital": {"eV": 5.0, "percent_on_the_guest": 14}}, "-1": {"nearest_atoms_Å": {"N": [2.15, 2.18, 2.18, 2.7]}, "guest_off_its_site_Å": 0.16, "largest_move_of_a_host_atom_Å": 0.84, "the_cell's_moment_μB": 0, "highest_filled_orbital": {"eV": 2.56, "percent_on_the_guest": 29}, "lowest_empty_orbital": {"eV": 5.35, "percent_on_the_guest": 8}}}}, "DD-RSH-CAM": {"moments_and_shares": "Hirshfeld's and Voronoi's, in our DFT code", "nearest_atoms_of_the_replaced_atom_Å": {"N": [1.89, 1.92, 1.92, 1.92]}, "by_charge": {"+1": {"nearest_atoms_Å": {"N": [2.02, 2.04, 2.04, 2.05]}, "guest_off_its_site_Å": 0.01, "largest_move_of_a_host_atom_Å": 0.13, "the_cell's_moment_μB": 0, "highest_filled_orbital": {"eV": -0.2, "percent_on_the_guest": 0}, "lowest_empty_orbital": {"eV": 5.81, "percent_on_the_guest": 12}}, "-1": {"nearest_atoms_Å": {"N": [2.14, 2.17, 2.17, 2.73]}, "guest_off_its_site_Å": 0.15, "largest_move_of_a_host_atom_Å": 0.85, "the_cell's_moment_μB": 0, "highest_filled_orbital": {"eV": 2.72, "percent_on_the_guest": 30}, "lowest_empty_orbital": {"eV": 6.14, "percent_on_the_guest": 8}}}}}, "structure": {"host": {"relaxed_in": "r²SCAN", "relaxed_by": "our DFT code", "cell": {"a": 10.17, "b": 6.315, "c": 7.464, "beta": 132.77}, "sites": [["In", "2a", 0, 0, 0], ["Al", "2a", 0.0872, 0, 0.6678], ["Al", "2a", 0.5008, 0, 0.0076], ["Al", "2a", 0.5767, 0, 0.6676], ["Al", "4b", 0.2497, 0.2528, 0.5039], ["Al", "4b", 0.3373, 0.2498, 0.1753], ["N", "2a", 0.2086, 0, 0.0022], ["N", "2a", 0.277, 0, 0.6695], ["N", "2a", 0.6919, 0, 0.0059], ["N", "2a", 0.7506, 0, 0.6437], ["N", "4b", 0.0273, 0.2674, 0.1858], ["N", "4b", 0.439, 0.2528, 0.5054]], "starting_structure": "an ordered model of a disordered alloy, made by putting other elements into a structure from the Materials Project or the Crystallography Open Database and relaxing it with the learned potential PET-OMat"}, "defect_in_r²SCAN": {"supercell_vectors_Å": [[-5.07, 6.315, 5.478], [5.07, 6.315, -5.478], [-5.1, 6.315, -5.481]], "the_16_nearest_atoms_from_the_guest_by_charge_Å": {"+1": [["N", -0.53, 0.0, 1.97], ["N", -0.74, -1.67, -0.95], ["N", -0.74, 1.67, -0.95], ["N", 2.07, 0.0, 0.03], ["Al", 2.54, 1.63, -0.91], ["Al", 2.54, -1.63, -0.91], ["Al", -0.04, -1.6, -2.75], ["Al", -0.04, 1.6, -2.75], ["Al", 2.55, 0.0, 1.92], ["Al", -0.1, -3.21, 0.01], ["Al", -0.1, 3.21, 0.01], ["Al", -2.66, -1.59, -0.91], ["Al", -2.66, 1.59, -0.91], ["In", -2.65, 0.0, 1.86], ["Al", -0.03, -1.61, 2.83], ["Al", -0.03, 1.61, 2.83]], "0, not settled": [["N", -0.56, 0.0, 2.03], ["N", -0.88, -1.78, -0.86], ["N", -0.88, 1.78, -0.86], ["N", 2.2, 0.0, 0.2], ["Al", -0.11, 1.6, -2.59], ["Al", -0.11, -1.6, -2.59], ["Al", 2.49, 1.62, -0.77], ["Al", 2.49, -1.62, -0.77], ["Al", -0.17, -3.21, 0.12], ["Al", -0.17, 3.21, 0.12], ["Al", 2.52, 0.0, 2.06], ["Al", -2.75, -1.6, -0.79], ["Al", -2.75, 1.6, -0.79], ["In", -2.67, 0.0, 1.94], ["Al", -0.09, 1.59, 2.93], ["Al", -0.09, -1.59, 2.93]]}}}, "notes": {"on all the methods": ["Charges from +1 to −3 were calculated, in a supercell of 64 atoms whose images lie 9.8 Å apart. There, at one mean-value k-point, away from Γ, VASP relaxed 85 defect structures with PBEsol, and then, with r²SCAN, the best at each charge that the defect held. A relaxation stops, often at its first step in the second functional, once it is predicted to gain under 4 meV more in the first or 8 meV in the second (16 after its first step), and that gain is counted. One that runs out of steps may have up to 50 meV left. The size correction (after Kumagai and Oba) uses a static permittivity of 8.3 to 9.5 by axis. Of the structures in PBEsol, 12 began from random distortions on the reported site, at charges of +1, 0 and −1. Where PBEsol left other forms near the best there, the lowest few were relaxed in r²SCAN too. Last, four in PBEsol began from the best structure of a nearby charge. That stage found no clearly lower state that is counted. Each of three sites of Al had its own search through the charges. The numbers here are for the site Al1, on which the defect costs least in r²SCAN, to within 0.05 eV, at a charge of 0. Of the five sites that Al has, only three were calculated.", "The levels on the other sites are only for information, and are from r²SCAN's energies in the first supercell, counted from HSE06's valence-band top. On Al5 it costs 0.03 eV more in mid-gap, and has (+1/0) at 3.66 eV; (0/−1) unsettled at 4.31 eV. On Al4 it costs 0.21 eV more in mid-gap, and has (+1/0) at 3.67 eV.", "Only the nearest neighbours are listed, so longer bonds may be left out.", "An element's sites are numbered in the order in which the structure lists them.", "Every value leaves out spin–orbit coupling, which in r²SCAN hardly changes the host's gap.", "The host was relaxed with its symmetry kept. On a coarser k-mesh that both codes took, VASP's gap with the supercell's PAW files differs from our DFT code's in HSE06 by −0.011 eV (−0.2%), and in DD-RSH-CAM by −0.041 eV (−0.8%). The conduction-band bottom is set by our DFT code's gap, so depths below it from VASP's cells would change by as much against VASP's own.", "DD-RSH-CAM's share of exact exchange comes from the electronic permittivity in r²SCAN, and wasn't made self-consistent. Fitted to the screening in the random-phase approximation on r²SCAN's bands, its inverse range is 1.43 Å⁻¹.", "The search can still miss a lower structure. In 91 settled defects of a random sample, twelve further random starting structures at each charge that they held lowered the least energy at some Fermi level by over 0.1 eV in 11, in r²SCAN's first supercell. The median of those falls was 0.4 eV (17% of the gap), and the largest 1.9 eV. Counting unstable charges too, 27 of 424 states fell by over 0.1 eV. This record's values include no such further random structures.", "To scale any error here, 0.1 eV is 2.2% of this crystal's gap in HSE06. The tests and other runs of ours that the methods' notes cite mostly used earlier builds of the programs."], "on r²SCAN": ["Aligned by the mean electrostatic potential, HSE06's valence-band top lies 0.63 eV below r²SCAN's, and its conduction-band bottom 0.09 eV above r²SCAN's, whose gap is 3.81 eV with the supercell's settings. Unless it is said below, a deep level stays put while those edges move, so its depth changes by that edge's shift.", "With r²SCAN, VASP also relaxed the states that are stable or nearly so in a larger supercell, of 128 atoms whose images lie 12.0 Å apart, and corrected them likewise. That changed their energies by −0.03 eV at +1, −0.02 eV at 0 with the electron trapped and +0.13 eV at −1. The results include those changes, while the structures and the relaxation that follows a capture are the first cell's. Any other charge takes the change of the nearest one that was repeated without a trapped carrier. Counting from the valence-band top, the first cell alone gave (+1/0) at 3.60 eV; (0/−1) unsettled at 4.40 eV. Not all of that is settled.", "It isn't known whether the defect can turn negative.", "At a charge of +1, it has 4 N at 2.04 to 2.07 Å, where Al had 4 N at 1.89 to 1.92 Å. At a charge of 0 the defect has the localised electron. 33% of its orbital is on one Sn, with 48% in all on three N nearby. The Sn's 4 bonds to N, of 2.04 to 2.07 Å, lengthen by between 0.07 and 0.14 Å.", "At a charge of −1 it or the atoms near it can rearrange, but the best such structure that was found misses being stable by 0.02 eV where it comes nearest: it has 3 N at 2.16 to 2.20 Å, where Al had 4 N at 1.89 to 1.92 Å (of which 1 N is now 2.68 Å away), and one N atom has moved 0.8 Å away from the defect's site.", "By these energies the crystal can't form from N₂ at 1000 K and 1 bar (−1.03 eV for N), so, of the growths that its competing phases allow, the one that needs the least of that gas is taken, whether or not it is the best. These energies put the crystal 45 meV per atom above its competing phases of other formulas, so it is taken as level with them, which narrows the chemical potentials' range or fixes them.", "The following capture's numbers are only for information, and aren't settled, since the energy of one of its two charges isn't. At a charge of 0 the defect can capture a hole from the valence-band top, which frees 3.60 eV. The atoms then move, by 2.1 amu^½ Å in mass-weighted distance, and give 1.01 eV to phonons, so the emission peaks at 2.59 eV. Of that relaxation, 0.23 eV is the correction for the cell's size, mostly for the ions' polarisation beyond it. The motion and its forces are only those within the cell. By the forces that set off that motion, the phonons' mean energy is 69 meV, and so the Huang–Rhys factor is 15. That makes the band 0.62 eV wide at half its height in the cold, and 0.67 eV at 300 K. The two states' parabolas cross 1.7 eV up, which is the classical barrier to capture without light. Any error in HSE06's gap passes into these energies.", "At a charge of 0 the electron is loosely trapped. In our tests such ones came out up to 1.1 eV deeper than in HSE06, so that charge's energy and levels aren't settled.", "These numbers aren't settled, and are only for information. With the Fermi level at the valence-band top, the formation energy came out at 1.89 eV at a charge of 0. A localised carrier's energy is from an orbital of the distorted cell without it, and moves with its band edge from r²SCAN to HSE06. Counted from the valence-band top, the runs put the level (+1/0) at 3.60 eV.", "With the Fermi level at the valence-band top, the formation energy is 12.03 eV at a charge of −2 and 17.36 eV at −3. By these runs those charges are never stable, and in a larger cell the defect may not keep them.", "With the Fermi level less than 1.71 eV above the valence-band top its energy is below zero, so it would form until it had pushed the Fermi level back.", "HSE06 often makes so wide a gap too narrow, by a few tenths of an eV or, in the widest, by over 2 eV, so levels may lie further from one edge or both than is given, and one just inside the true gap may be missed. The edges' error also passes into the formation energies of charged states, and of those with a shallow or localised carrier.", "The chemical potentials rest on energies at 0 K in r²SCAN, by our DFT code, of the elements, the host and any competing phases, each relaxed within its symmetry and searched for lower magnetic states in small cells. Those phases were picked from lists of known and predicted crystals by earlier calculations and learned potentials' estimates, so one may have been missed. Unmeasured cells that seem to be only the host with a little of the guest weren't counted."], "on HSE06": ["Our DFT code then relaxed the perfect cell and six of the defect's structures in HSE06, on the same lattice. The perfect cell's atoms moved by up to 0.01 Å, which gained 0.01 eV, and the defect's structures were given the same moves beforehand. The valence-band top and the gap of 4.54 eV are HSE06's by our DFT code for the crystal's own cell, whose atoms were relaxed likewise, but on a k-mesh and with its symmetry kept. That widened the gap by 0.01 eV.", "At each structure's end our DFT code searched for a lower electronic state, with the net spin free. The atoms were held in that search, so it can miss a state that is lower only once they have moved. For the states that count it found none more than 0.03 eV lower.", "With r²SCAN, VASP also relaxed the states that are stable or nearly so in a larger supercell, of 128 atoms whose images lie 12.0 Å apart, and corrected them likewise. That changed their energies by −0.03 eV at +1, −0.02 eV at 0 and +0.13 eV at −1. HSE06 wasn't run in that cell, and its energies at those charges are given the same changes. Any other charge takes the change of the nearest one that was repeated without a trapped carrier. Where its own electron is spread and not trapped, that state takes the change of the one without it.", "As the Fermi level rises through the gap, the defect's charge goes from +1 to −1. (+1/−1) lies 4.03 eV above the valence-band top and 0.51 eV below the conduction-band bottom. It takes more than one electron at once, but there the charge 0 lies 0.07 eV higher, so near that a negative U isn't shown.", "Counting from the valence-band top, the study from r²SCAN's energies, in HSE06's gap of 4.53 eV on r²SCAN's structure, has (+1/0) at 3.60 eV. That study's energy at a charge of 0 isn't plain r²SCAN's, whose self-interaction tends to spread a carrier. The trapped electron's energy is taken from its orbital, as calculated in the same structure without that carrier. Not all of that study's levels are settled.", "At a charge of +1, it has 4 N at 2.02 to 2.05 Å, where Al had 4 N at 1.89 to 1.92 Å. At a charge of −1, it has 3 N at 2.15 to 2.18 Å, where Al had 4 N at 1.89 to 1.92 Å (of which 1 N is now 2.70 Å away), and one N atom has moved 0.8 Å away from the defect's site.", "The defect's own relaxation in HSE06 gained 0.01 eV at +1, 0.01 eV at 0, 0.01 eV at −1, 0.02 eV at −2 and 0.01 eV at −3. With self-interaction taken out, the study in r²SCAN traps an electron 0.93 eV from the conduction-band bottom, at a charge of 0. Methods can differ by half an eV or more on such a carrier, even on one structure.", "The following capture's numbers are only for information, and aren't settled, since one of its two states isn't counted as stable. At a charge of −1 the defect can capture a hole from the valence-band top, which frees 3.96 eV. The atoms then move, by 2.6 amu^½ Å in mass-weighted distance, and give 1.13 eV to phonons, so the emission peaks at 2.84 eV. Of that relaxation, 0.22 eV is the correction for the cell's size, mostly for the ions' polarisation beyond it. The motion and its forces are only those within the cell. By the forces that set off that motion, the phonons' mean energy is 59 meV, and so the Huang–Rhys factor is 19. That makes the band 0.61 eV wide at half its height in the cold, and 0.67 eV at 300 K. The two states' parabolas cross 1.8 eV up, which is the classical barrier to capture without light. Any error in HSE06's gap passes into these energies. This capture is at the level (0/−1), 3.96 eV above the valence-band top and 0.58 eV below the conduction-band bottom. That isn't among the levels above, since the state at a charge of 0 misses being stable by 0.07 eV where it comes nearest. In that state, with one unpaired electron and 68% of the atoms' spin on one Sn and three N, it has 4 N at 2.10 to 2.19 Å, where Al had 4 N at 1.89 to 1.92 Å.", "No starting structure put a second electron into the first one's distortion, so a state with two may lie lower than any here, which would deepen its level or add one.", "HSE06 often makes so wide a gap too narrow, by a few tenths of an eV or, in the widest, by over 2 eV, so levels may lie further from one edge or both than is given, and one just inside the true gap may be missed."], "on DD-RSH-CAM": ["Our DFT code then relaxed the perfect cell and six of the defect's structures in DD-RSH-CAM, on the same lattice. The perfect cell's atoms moved by up to 0.01 Å, which gained 0.01 eV, and the defect's structures were given the same moves beforehand. The valence-band top and the gap of 5.22 eV are DD-RSH-CAM's by our DFT code for the crystal's own cell, whose atoms were relaxed likewise, but on a k-mesh and with its symmetry kept. That widened the gap by 0.01 eV. DD-RSH-CAM's share of exact exchange falls from 100% at short range to 22% at long range, which is the inverse of the crystal's electronic permittivity, and is half way between at 0.3 Å.", "At each structure's end our DFT code searched for a lower electronic state, with the net spin free. The atoms were held in that search, so it can miss a state that is lower only once they have moved. For the states that count it found none more than 0.03 eV lower.", "With r²SCAN, VASP also relaxed the states that are stable or nearly so in a larger supercell, of 128 atoms whose images lie 12.0 Å apart, and corrected them likewise. That changed their energies by −0.03 eV at +1, −0.02 eV at 0 and +0.13 eV at −1. DD-RSH-CAM wasn't run in that cell, and its energies at those charges are given the same changes. Any other charge takes the change of the nearest one that was repeated without a trapped carrier. Where its own electron is spread and not trapped, that state takes the change of the one without it.", "As the Fermi level rises through the gap, the defect's charge goes from +1 to −1. (+1/−1) lies 4.60 eV above the valence-band top and 0.61 eV below the conduction-band bottom. It takes more than one electron at once, but there the charge 0 lies 0.06 eV higher, so near that a negative U isn't shown.", "Counting from the valence-band top, the study from r²SCAN's energies, in HSE06's gap of 4.5 eV, has (+1/0) at 3.60 eV. That puts (+1/0) 0.93 eV below HSE06's conduction-band bottom. That study's energy at a charge of 0 isn't plain r²SCAN's, whose self-interaction tends to spread a carrier. The trapped electron's energy is taken from its orbital, as calculated in the same structure without that carrier. Not all of that study's levels are settled.", "At a charge of +1, it has 4 N at 2.02 to 2.05 Å, where Al had 4 N at 1.89 to 1.92 Å. At a charge of −1, it has 3 N at 2.16 Å, where Al had 4 N at 1.89 to 1.92 Å (of which 1 N is now 2.73 Å away), and one N atom has moved 0.9 Å away from the defect's site.", "The defect's own relaxation in DD-RSH-CAM gained 0.01 eV at +1, 0.02 eV at 0, 0.02 eV at −1, 0.03 eV at −2 and 0.02 eV at −3. With self-interaction taken out, the study in r²SCAN traps an electron 0.93 eV from the conduction-band bottom, at a charge of 0. Methods can differ by half an eV or more on such a carrier, even on one structure.", "The following capture's numbers are only for information, and aren't settled, since one of its two states isn't counted as stable. At a charge of −1 the defect can capture a hole from the valence-band top, which frees 4.55 eV. The atoms then move, by 2.7 amu^½ Å in mass-weighted distance, and give 1.17 eV to phonons, so the emission peaks at 3.38 eV. Of that relaxation, 0.22 eV is the correction for the cell's size, mostly for the ions' polarisation beyond it. The motion and its forces are only those within the cell. By the forces that set off that motion, the phonons' mean energy is 59 meV, and so the Huang–Rhys factor is 20. That makes the band 0.62 eV wide at half its height in the cold, and 0.68 eV at 300 K. The two states' parabolas cross 2.4 eV up, which is the classical barrier to capture without light. Any error in DD-RSH-CAM's gap passes into these energies. This capture is at the level (0/−1), 4.55 eV above the valence-band top and 0.67 eV below the conduction-band bottom. That isn't among the levels above, since the state at a charge of 0 misses being stable by 0.06 eV where it comes nearest. In that state, with one unpaired electron and 68% of the atoms' spin on one Sn and three N, it has 4 N at 2.10 to 2.19 Å, where Al had 4 N at 1.89 to 1.92 Å.", "No starting structure put a second electron into the first one's distortion, so a state with two may lie lower than any here, which would deepen its level or add one."]}, "run_times": ["HSE06 single point, with a search for lower states, in our DFT code, 2 runs (64 atoms): 89 to 114 s each on 8 vCPUs (AMD EPYC).", "HSE06 relaxation, with a search for lower states, in our DFT code, 7 runs (64 atoms): 68 to 623 s each on 8 vCPUs (AMD EPYC, Intel Xeon).", "HSE06 band edges of the host in our DFT code (16 atoms): 20 s on 16 vCPUs (AMD EPYC).", "HSE06 relaxation of the host's own cell in our DFT code (16 atoms): 82 s on 8 vCPUs (Intel Xeon).", "HSE06 band edges of the host in our DFT code (16 atoms): 69 s on 8 vCPUs (Intel Xeon).", "DD-RSH-CAM single point, with a search for lower states, in our DFT code, 2 runs (64 atoms): 201 to 294 s each on 8 vCPUs (AMD EPYC, Intel Xeon).", "DD-RSH-CAM relaxation, with a search for lower states, in our DFT code, 7 runs (64 atoms): 85 to 1,974 s each on 8 vCPUs (AMD EPYC, Intel Xeon).", "DD-RSH-CAM band edges of the host in our DFT code (16 atoms): 29 s on 16 vCPUs (AMD EPYC).", "DD-RSH-CAM relaxation of the host's own cell in our DFT code (16 atoms): 123 s on 8 vCPUs (Intel Xeon).", "DD-RSH-CAM band edges of the host in our DFT code (16 atoms): 55 s on 8 vCPUs (Intel Xeon).", "HSE06 single point of a reference in our DFT code, 2 runs (1 to 2 atoms): 12 to 26 s each on 8 vCPUs (AMD EPYC).", "r²SCAN single point, with a search for lower states, in our DFT code, 3 runs (64 atoms): 17 to 87 s each on 8 vCPUs (AMD EPYC, Intel Xeon).", "r²SCAN single point of a reference in our DFT code, 2 runs (1 to 2 atoms): 3 to 5 s each on 8 vCPUs (AMD EPYC)."]}